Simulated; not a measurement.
{"formula": "Tl4FeCl6", "space_group": "Cc", "property": "relaxed structure and formation energy", "method": {"name": "r²SCAN+U+rVV10 (U = 2.5 eV on Fe)", "program": "our DFT code", "known_error": "On oxides and halides with a U in our tests, it missed measured formation enthalpies by 0.03 eV per atom and volumes by 2% on average. Its competing phases and elements may have used any of our builds. Put on one zero, their energies agreed within 0.13 meV per atom in nine of ten, but about one magnetic run in fifty ended in another state."}, "notes": ["A learned potential took the relaxation's first steps, and DFT finished it. No distortion of lower symmetry was looked for, except any that an order of spins or orbitals brings, so the crystal may be unstable against one.", "The values with spin–orbit coupling rest on a further run, with no atom moved and the spins started along c. All the others leave it out. In our tests on six compounds, our DFT code and VASP differed by 0.01 eV per atom on average in the coupling's effect on the formation energy.", "The hull is built from a list of measured and predicted phases of these elements, in the same method. Most of those were relaxed by a learned potential and then loosely by DFT, which in a few left the potential's cell as it was.", "The energies of the metals with a U, and of O₂, F₂ and Cl₂, each have a shift that is fitted to measured formation enthalpies.", "A label such as Tl1 counts that element's sites, in the structure's order.", "The formation energy is relative to hcp Tl, Fe's fitted energy and Cl₂'s fitted energy.", "Our list of phases has no other structure of this formula, so none was compared.", "In our tests on five chlorides and bromides, the gap in r²SCAN with a U was up to 1.5 eV too narrow.", "r²SCAN+U+rVV10 can choose the wrong magnetic order, or give one to a crystal that really has none."], "caution": "Some of these results are doubtful; see the notes after them.", "values": {"formation_energy_eV_per_atom": -1.13, "energy_above_hull_meV_per_atom": 61, "band_gap_eV": 2.86, "gap_is_direct": false, "least_direct_gap_eV": 2.94, "density_g_per_cm3": 5.79, "volume_Å3_per_atom": 28.31, "magnetic_order": "antiferromagnetic", "kind_of_order_is_decided_in_this_method": false, "net_moment_μB_per_formula_unit": 0.0, "formation_energy_with_spin_orbit_eV_per_atom": -1.066, "band_gap_with_spin_orbit_eV": 2.78, "dimensions_of_bonding": 3, "is_polar": true, "nearest_neighbours_Å": {"Fe–Cl": 2.29, "Tl–Cl": 2.92}, "neighbours": {"Tl1": "7 Cl at 2.97 to 3.51 Å and 1 Tl at 3.66 Å [1 more Cl at 3.70 Å]", "Tl2": "6 Cl at 3.01 to 3.56 Å and 1 Tl at 3.66 Å [1 more Cl at 3.76 Å]", "Tl3": "6 Cl at 2.92 to 3.24 Å and 1 Tl at 3.53 Å", "Tl4": "8 Cl at 3.10 to 3.57 Å and 1 Tl at 3.53 Å", "Fe": "4 Cl (1 at 2.29, 1 at 2.30 and 2 at 2.34 Å) [FeCl₄ tetrahedron, angles 99 to 129°]", "Cl1": "5 Tl (4 at 2.97 to 3.17 and 1 at 3.56 Å)", "Cl2, Cl4 and Cl6": "1 Fe at 2.30 to 2.34 Å and 5 Tl at 3.10 to 3.57 Å", "Cl3": "4 Tl (3 at 2.92 to 3.10 and 1 at 3.51 Å)", "Cl5": "1 Fe at 2.29 Å and 3 Tl (1 at 3.21, 1 at 3.35 and 1 at 3.48 Å)"}, "shortest_distances_of_other_pairs_Å": {"Tl–Fe": 3.71}, "lowest_mixture_of_other_formulas": [{"formula": "TlCl", "space_group": "Pm-3m", "share_of_atoms": 0.545, "formation_energy_eV_per_atom": -1.158, "structure_is_from": "the Materials Project"}, {"formula": "TlFeCl3", "space_group": "Pnma", "share_of_atoms": 0.455, "formation_energy_eV_per_atom": -1.23, "structure_is_by_analogy": true}], "energy_above_that_mixture_meV_per_atom": 61}, "structure": {"cell": {"a": 17.246, "b": 6.196, "c": 12.685, "beta": 113.19}, "sites": [["Tl", "4a", 0, -0.1117, 0], ["Tl", "4a", 0.0837, 0.4288, 0.3247], ["Tl", "4a", 0.209, 0.0925, 0.7623], ["Tl", "4a", 0.335, 0.3191, 0.2181], ["Fe", "4a", 0.3259, 0.2014, 0.5386], ["Cl", "4a", 0.024, 0.1163, 0.7454], ["Cl", "4a", 0.2022, 0.02, 0.5069], ["Cl", "4a", 0.153, 0.4981, 0.1432], ["Cl", "4a", 0.3008, 0.5448, 0.4552], ["Cl", "4a", 0.4353, 0.0992, 0.4905], ["Cl", "4a", 0.3836, 0.1966, 0.739]], "relaxed_in": "r²SCAN+U+rVV10 (U = 2.5 eV on Fe)", "before_relaxation": {"source": "a calculated one from the Alexandria database", "space_group": "Cc", "cell": {"a": 15.975, "b": 8.39, "c": 14.089, "beta": 118.41}, "sites": [["Tl", "4a", 0, 0.0679, 0], ["Tl", "4a", 0.0569, 0.3865, 0.3126], ["Tl", "4a", 0.2179, 0.147, 0.8253], ["Tl", "4a", 0.3242, 0.2879, 0.1728], ["Fe", "4a", 0.2823, 0.2633, 0.5858], ["Cl", "4a", 0.0387, 0.2441, 0.8375], ["Cl", "4a", 0.1278, 0.2383, 0.5547], ["Cl", "4a", 0.1593, 0.1755, 0.2167], ["Cl", "4a", 0.2821, 0.4701, 0.4775], ["Cl", "4a", 0.3492, 0.0377, 0.5596], ["Cl", "4a", 0.3717, 0.3402, 0.7638]]}}, "notes_on_the_results": {"notes": ["The lowest orders that were compared lie within 1 meV per magnetic atom of each other, so in this method the crystal would order only below about 10 K, if at all, unless other pairs of spins couple more strongly.", "The crystal's relaxation moved far from the starting structure.", "Through its 6 to 8 Cl, each Tl shares faces with 1 to 3 Tl, edges with 4 to 7 Tl and 1 to 3 Fe, and corners with 6 to 9 Tl and 0 to 3 Fe. Through its 4 Cl, Fe shares edges with 6 Tl, and corners with 6 Tl.", "The magnetic order is undecided, since the lowest states are too close to rank with confidence.", "The gap depends on the order: in r²SCAN+U+rVV10 and on the same k-points, another state, with a net moment of 4.0 μB per formula unit, has a gap that is 0.08 eV narrower.", "Occupations of the d shells' natural orbitals, out of 1 for each spin, with U = 2.5 eV on Fe: Fe, majority 1.00 × 3, 0.99 × 2 and minority 0.98, 0.13, 0.08, 0.06, 0.05.", "The electrons with a U may settle in several states, and this is the lowest that a search found in this cell.", "The band gap is indirect, from the zone-boundary point k = (0.5, 0.5, 0) to a point near k = (0.61, 0, −0.12). The least direct gap lies at the zone-boundary point k = (0.5, 0.5, 0). Here k is in the reciprocal axes of the conventional cell."]}, "run_times": {"relaxation_and_ground_state": ["The learned potential PET-OMat, first guess at the structure, which DFT may not use (22 atoms): 6 s on 4 vCPUs (AMD EPYC).", "Our DFT code, r²SCAN+U+rVV10 single point, 32 runs: from 12 s (22 atoms, 25 k-points, light settings) to 3.6 min (44 atoms, 24 k-points, spin-polarised, light settings) on 16 vCPUs (Intel Xeon), summing to 28 min.", "Our DFT code, r²SCAN+U+rVV10 search for the lowest filling of the orbitals (22 atoms, 4 k-points, spin-polarised, light settings): 4.9 min on 4 vCPUs (Intel Xeon).", "Our DFT code, r²SCAN+U+rVV10 search for the lowest filling of the orbitals (22 atoms, 9 k-points, spin-polarised, light settings): 95 s on 16 vCPUs (Intel Xeon).", "Our DFT code, r²SCAN+U+rVV10 relaxation, 6 runs (22 atoms, spin-polarised): from 73 s (72 k-points, 2 steps) to 12 min (72 k-points, 13 steps) on 16 vCPUs (Intel Xeon), summing to 26 min.", "Our DFT code, r²SCAN+U+rVV10 single point with band energies, 4 runs (22 atoms, spin-polarised): from 29 s (15 k-points, bands at 12 k-points) to 3.2 min (72 k-points, bands at 105 k-points) on 16 vCPUs (Intel Xeon), summing to 7.8 min.", "Our DFT code, r²SCAN+U+rVV10+SOC single point with band energies (22 atoms, 15 k-points, bands at 12 k-points): 1.9 min on 16 vCPUs (Intel Xeon).", "Together these used 18 vCPU-hours."]}}